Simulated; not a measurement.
{"formula": "Li2AgCl3", "space_group": "Fdd2", "property": "electric field gradients and quadrupole couplings", "method": {"name": "r²SCAN", "program": "dft", "known_error": "In our tests on 74 crystals, 83 quadrupole couplings of various elements lay typically 10% from the measured ones, and within 25% four times in five, though small ones can be far off."}, "notes": ["The gradients are for atoms at rest. Vzz is the tensor's principal value of largest size. A coupling is the size of eQVzz/h, for the isotope's tabulated quadrupole moment Q (Stone, IAEA, INDC(NDS)-0833, 2021). A site's number counts its element's sites in the structure's order.", "The remaining notes are on the crystal's structure and ground state.", "r²SCAN puts Cu's and Ag's filled d levels too high, so such a compound's gap is typically 1 to 2 eV too narrow, and can close."], "values": {"sites": {"Li1": {"Vzz_1e21_V_per_m2": -0.016, "asymmetry": 0.68, "isotope": "7Li", "quadrupole_coupling_size_MHz": 0.016, "highest_NQR_line_MHz": 0.009}, "Li2": {"Vzz_1e21_V_per_m2": 0.027, "asymmetry": 0.5, "isotope": "7Li", "quadrupole_coupling_size_MHz": 0.026, "highest_NQR_line_MHz": 0.014}, "Li3": {"Vzz_1e21_V_per_m2": -0.02, "asymmetry": 0.38, "isotope": "7Li", "quadrupole_coupling_size_MHz": 0.019, "highest_NQR_line_MHz": 0.01}, "Ag": {"Vzz_1e21_V_per_m2": 1.57, "asymmetry": 0.15}, "Cl1": {"Vzz_1e21_V_per_m2": 3.18, "asymmetry": 0.23, "Vzz_axis": "towards a neighbouring Ag", "isotope": "35Cl", "quadrupole_coupling_size_MHz": 6.28, "highest_NQR_line_MHz": 3.17}, "Cl2": {"Vzz_1e21_V_per_m2": -3.23, "asymmetry": 0.61, "Vzz_axis": "at 32° to its shortest bond (to Li)", "isotope": "35Cl", "quadrupole_coupling_size_MHz": 6.38, "highest_NQR_line_MHz": 3.39}, "Cl3": {"Vzz_1e21_V_per_m2": 3.36, "asymmetry": 0.04, "Vzz_axis": "towards a neighbouring Ag", "isotope": "35Cl", "quadrupole_coupling_size_MHz": 6.63, "highest_NQR_line_MHz": 3.32}}}, "structure": {"cell": {"a": 8.006, "b": 24.004, "c": 11.123}, "sites": [["Li", "8a", 0, 0, -0.001], ["Li", "8a", 0, 0, 0.5], ["Li", "16b", 0.0005, 0.1648, 0.4983], ["Ag", "16b", 0.0063, 0.3295, 0.4966], ["Cl", "16b", 0.0016, 0.2412, 0.3637], ["Cl", "16b", 0.0159, 0.0789, 0.8746], ["Cl", "16b", 0.0183, 0.4179, 0.8815]], "relaxed_in": "r²SCAN", "starting_structure": "a calculated one from the Alexandria database"}, "ground_state": {"method": "r²SCAN", "program": "dft", "energy_above_hull_meV_per_atom": 19, "magnetic_order": "none"}, "notes_on_the_results": {"notes": ["By Löwdin's projections, Cl1's p orbital along the axis of Vzz holds 1.88 electrons, and the two across it 1.93 each on average; Cl2's p orbital along the axis of Vzz holds 1.93 electrons, and the two across it 1.89 each on average; Cl3's p orbital along the axis of Vzz holds 1.88 electrons, and the two across it 1.93 each on average. These counts move charge from anions to cations, so they compare only between sites with like neighbours, and to about 0.03 electron. In our tests an imbalance of under 0.2 electron followed the gradient poorly."]}, "run_times": {"this_property": ["r²SCAN single point with electric field gradients (24 atoms, 96 k-points): 20 s on 16 vCPUs (Intel Xeon).", "r²SCAN single point (24 atoms, 96 k-points): 48 s on 16 vCPUs (Intel Xeon).", "Together these used 18 vCPU-minutes."]}}